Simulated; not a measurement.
{"material": "Hf0.5Zr0.5O2 with Cr on 6.25% of the cation sites and compensating vacancies on 1.56% of the O sites, stress-free", "series": ["Hf0.5Zr0.5O2 with 2 X on cation sites and 1 anion vacancy, in a cell of 32 formula units, stress-free: the element X changes", "Fluorite oxides with 2 Cr on cation sites and 1 anion vacancy, in a cell of 32 formula units, stress-free: the host changes", "Hf0.5Zr0.5O2 with 2n Cr on cation sites and n anion vacancies, in a cell of 32 formula units, stress-free: the number n changes"], "method": "Plane-wave PAW DFT in our DFT code, with static nuclei, in a neutral periodic cell of 32 formula units, Hf15Zr15Cr2O63. Structures were searched with the learned potential PET-MAD, which also proposed the steps, and relaxed on r²SCAN+rVV10's forces at the k-point (¼, ¼, ¼). Values in r²SCAN, PBEsol and LDA are each relaxed again in that functional, on its own lattice, and HSE06's are single points on the r²SCAN+rVV10 structures. Energies, gaps and charges are taken on four k-points that include Γ, after a search for lower electronic states, which also tries spin in the main method, and in the others if the gap is narrow. A gap is between the last filled and the first empty level there, a defect's included. The smooth cutoff is centred at 570 eV, or 510 eV in HSE06. The cell's edges are free and its angles held, but for the monoclinic phase's own. The polar phase's long axis is a, its polar and spacer layers alternate along b, and its polar axis is c. Space groups are those of the pure oxides. Each phase was tested for a plateau by relaxing its atoms further, towards 0.001 eV/Å, and then its cell if they moved, and any fall of over 0.5 meV per formula unit was kept. The cations are in one fixed quasi-random arrangement. The moments of Cr start high and parallel, and there is no Hubbard U. The search for lower states seldom changes that order, though opposed moments can lie lower, and by unlike amounts in different structures. Coordinations are Hoppe's effective ones, with their weighted bond lengths. PET-MAD tried each compensating vacancy or guest anion on each site in turn, separately in each stress-free phase. The search for the tetragonal phase leans against forms in which Hf and Zr lose their eighth bond, and of two searches for a sevenfold phase, one that keeps it whole is preferred to one that half collapses. Two cells' levels are lined up by the mean electrostatic potential at their O atoms. There is no vibrational, surface or interface energy.", "known_errors": ["The checks against measurements give mean differences, for r²SCAN+rVV10 unless another method is named. Our marks were set beforehand. A value's is in brackets, and changes between compositions or stresses have to be within 50% of their size, with 80% going the right way.", "The polar phase's lattice constants, against measured ones of HfO2 with Ce, Y or Zr and of ZrO2: 0.6% off on 16 values (mark 1%). This met our marks.", "The HSE06 gap, against a film of Hf0.5Zr0.5O2: 6% too high on 1 value (mark 10%). This met our marks.", "The tetragonal phase's energy over the monoclinic's at 0 K, against the heats of that change in hot HfO2 and ZrO2: 28% too high on 2 values (mark 30%); the change is 98% off. This missed our marks.", "Whether the dopants with which one lab found a high remanent polarisation (Y, La, Sr, Ba, Nd, Sm and Er) favour polar over monoclinic HfO2, at 6.25%, more than those with a low one (Al, Ga, In, Mg, Co and Ni): 42 of 42 pairs go the right way. This met our marks. The order within either group wasn't tested.", "Which way HfO2's phases move with more Y, Sr, Ba, Mg or Ce, against experiment: 5 of 6 go the right way. This met our marks. The wrong one is Mg's.", "Other dopants weren't checked, nor the effects of vacancies or strain.", "VASP's r²SCAN+rVV10 differs by 6% on 23 energies (of 36 meV per formula unit on average).", "In undoped crystals, on 33 energies (of 47 meV per formula unit on average), the differences from the RPA are 6% for r²SCAN+rVV10, 33% for r²SCAN, 13% for PBEsol, 35% for LDA and 50% for HSE06.", "A doped cell's stress-free phases are searched twice, the second time harder. So a lower form may remain.", "Another quasi-random arrangement of the dopants changed 84 energies between phases by 24% on average, and 28 meV per formula unit at most."], "doubts": ["Some of these results are doubtful; see the notes after them."], "energy_over_the_polar_phase_meV_per_formula_unit": {"monoclinic (P2₁/c)": {"r²SCAN+rVV10": -35.4, "r²SCAN": -52.7, "PBEsol": -52.3, "LDA": -40.0, "HSE06": -66.4, "methods_agree_on_the_sign": "yes"}, "antipolar orthorhombic (Pbca)": {"r²SCAN+rVV10": -10.1, "r²SCAN": -5.5, "PBEsol": -6.2, "LDA": -8.4, "HSE06": -3.1, "methods_agree_on_the_sign": "yes"}, "tetragonal (P4₂/nmc)": {"r²SCAN+rVV10": 44.7, "r²SCAN": 42.8, "PBEsol": 38.9, "LDA": 34.8, "HSE06": 38.3, "methods_agree_on_the_sign": "yes"}}, "lowest_of_these": {"r²SCAN+rVV10": "monoclinic", "r²SCAN": "monoclinic", "PBEsol": "monoclinic", "LDA": "monoclinic", "HSE06": "monoclinic"}, "r²SCAN+rVV10_over_the_polar_phase_in_two_other_quasi_random_arrangements_searched_once_meV_per_formula_unit": [{"monoclinic": -37.0, "antipolar": -35.0, "tetragonal": 45.8, "Pbcn": 71.0}, {"monoclinic": -42.6, "antipolar": -20.2, "tetragonal": 34.3, "Pbcn": 73.4}], "changes": {"from": "Hf0.5Zr0.5O2, stress-free", "the monoclinic (P2₁/c) phase's energy over the polar phase's, in meV per formula unit": {"r²SCAN+rVV10": 3.5, "r²SCAN": 3.0, "PBEsol": 4.1, "LDA": 4.2, "HSE06": -0.8, "methods_agree_on_the_sign": "too close to tell"}, "the antipolar orthorhombic (Pbca) phase's energy over the polar phase's, in meV per formula unit": {"r²SCAN+rVV10": 6.7, "r²SCAN": 7.5, "PBEsol": 7.8, "LDA": 7.5, "HSE06": 7.4, "methods_agree_on_the_sign": "yes"}, "the tetragonal (P4₂/nmc) phase's energy over the polar phase's, in meV per formula unit": {"r²SCAN+rVV10": -9.2, "r²SCAN": -13.6, "PBEsol": -11.6, "LDA": -4.4, "HSE06": -15.9, "methods_agree_on_the_sign": "yes"}, "the polar phase's gap, in eV": {"r²SCAN+rVV10": -1.92, "r²SCAN": -1.96, "PBEsol": -2.48, "LDA": -2.61, "HSE06": -1.25, "methods_agree_on_the_sign": "yes"}, "the polar phase's last filled and first empty levels, in eV": {"HSE06": [0.46, -0.79]}}, "phases": {"polar orthorhombic (Pca2₁)": {"search": "PET-MAD relaxed 91 starts, of which 91 kept this phase, and r²SCAN+rVV10 refined 14.", "r²SCAN+rVV10": {"a_b_c_A": [5.242, 5.03, 5.048], "volume_per_cation_site_A3": 33.28, "by_element": {"Cr": {"coordination": 5.4, "bond_A": 2.002, "bader_charge_e": 1.87}, "Hf": {"coordination": 6.6, "bond_A": 2.125, "bader_charge_e": 2.72}, "Zr": {"coordination": 6.6, "bond_A": 2.139, "bader_charge_e": 2.69}, "O": {"coordination": 3.4, "bond_A": 2.124, "bader_charge_e": -1.35}}, "mean_anion_shifts_from_fluorite_A": {"tetragonal_along_a": 0.356, "polar_along_c": 0.263, "antipolar_along_c": 0.283}, "moment_muB": 6.0, "rms_shift_from_the_pure_phase_A": 0.11}, "r²SCAN": {"a_b_c_A": [5.259, 5.042, 5.064]}, "PBEsol": {"a_b_c_A": [5.233, 5.025, 5.041]}, "LDA": {"a_b_c_A": [5.185, 4.986, 4.998]}, "gap_eV": {"r²SCAN+rVV10": 2.66, "r²SCAN": 2.62, "PBEsol": 1.55, "LDA": 1.44, "HSE06": 4.47}, "lowest_sites_found": [{"what": "anion vacancy", "bonded_sites": ["Cr", "Hf", "Zr", "Zr"], "nearest_dopant_A": 2.1}]}, "monoclinic (P2₁/c)": {"search": "PET-MAD relaxed 91 starts, of which 91 kept this phase, and r²SCAN+rVV10 refined 10.", "r²SCAN+rVV10": {"a_b_c_A": [5.293, 5.11, 5.17], "angles_deg": [90.0, 90.0, 99.3], "volume_per_cation_site_A3": 34.5, "by_element": {"Cr": {"coordination": 5.3, "bond_A": 1.999, "bader_charge_e": 1.87}, "Hf": {"coordination": 6.7, "bond_A": 2.124, "bader_charge_e": 2.72}, "Zr": {"coordination": 6.6, "bond_A": 2.132, "bader_charge_e": 2.68}, "O": {"coordination": 3.4, "bond_A": 2.122, "bader_charge_e": -1.34}}, "moment_muB": 6.0}, "r²SCAN": {"a_b_c_A": [5.319, 5.129, 5.171], "angles_deg": [90.0, 90.0, 99.3]}, "PBEsol": {"a_b_c_A": [5.291, 5.107, 5.161], "angles_deg": [90.0, 90.0, 99.6]}, "LDA": {"a_b_c_A": [5.238, 5.062, 5.127], "angles_deg": [90.0, 90.0, 99.6]}, "gap_eV": {"r²SCAN+rVV10": 2.22, "r²SCAN": 2.25, "PBEsol": 1.17, "LDA": 1.0, "HSE06": 4.06}, "last_filled_and_first_empty_levels'_shifts_from_the_polar_phase_eV": {"HSE06": [0.15, -0.26]}, "lowest_sites_found": [{"what": "anion vacancy", "bonded_sites": ["Cr", "Hf", "Zr"], "nearest_dopant_A": 2.0}]}, "antipolar orthorhombic (Pbca)": {"search": "PET-MAD relaxed 91 starts, of which 91 kept this phase, and r²SCAN+rVV10 refined 17.", "r²SCAN+rVV10": {"a_b_c_A": [5.214, 5.01, 5.051], "volume_per_cation_site_A3": 32.99, "by_element": {"Cr": {"coordination": 5.8, "bond_A": 2.026, "bader_charge_e": 1.88}, "Hf": {"coordination": 6.8, "bond_A": 2.131, "bader_charge_e": 2.73}, "Zr": {"coordination": 6.6, "bond_A": 2.138, "bader_charge_e": 2.68}, "O": {"coordination": 3.4, "bond_A": 2.127, "bader_charge_e": -1.35}}, "moment_muB": 6.0}, "r²SCAN": {"a_b_c_A": [5.223, 5.024, 5.067]}, "PBEsol": {"a_b_c_A": [5.205, 5.005, 5.045]}, "LDA": {"a_b_c_A": [5.162, 4.966, 5.003]}, "gap_eV": {"r²SCAN+rVV10": 2.78, "r²SCAN": 2.77, "PBEsol": 1.74, "LDA": 1.6, "HSE06": 4.48}, "last_filled_and_first_empty_levels'_shifts_from_the_polar_phase_eV": {"HSE06": [0.25, 0.26]}, "lowest_sites_found": [{"what": "anion vacancy", "bonded_sites": ["Cr", "Hf", "Zr", "Zr"], "nearest_dopant_A": 2.2}]}, "tetragonal (P4₂/nmc)": {"search": "PET-MAD relaxed 99 starts, of which 99 kept this phase, and r²SCAN+rVV10 refined 18.", "r²SCAN+rVV10": {"a_b_c_A": [5.192, 5.08, 5.063], "volume_per_cation_site_A3": 33.38, "by_element": {"Cr": {"coordination": 5.4, "bond_A": 1.982, "bader_charge_e": 1.87}, "Hf": {"coordination": 6.5, "bond_A": 2.124, "bader_charge_e": 2.73}, "Zr": {"coordination": 6.7, "bond_A": 2.149, "bader_charge_e": 2.7}, "O": {"coordination": 3.3, "bond_A": 2.126, "bader_charge_e": -1.35}}, "moment_muB": 6.0, "rms_shift_from_the_pure_phase_A": 0.27, "share_of_Hf_and_Zr_with_eight_bonds_of_those_that_vacancies_allow": 0.65}, "r²SCAN": {"a_b_c_A": [5.218, 5.094, 5.075]}, "PBEsol": {"a_b_c_A": [5.178, 5.078, 5.057]}, "LDA": {"a_b_c_A": [5.117, 5.033, 5.017]}, "gap_eV": {"r²SCAN+rVV10": 2.1, "r²SCAN": 2.15, "PBEsol": 1.08, "LDA": 0.83, "HSE06": 4.01}, "last_filled_and_first_empty_levels'_shifts_from_the_polar_phase_eV": {"HSE06": [0.34, -0.12]}, "lowest_sites_found": [{"what": "anion vacancy", "bonded_sites": ["Cr", "Hf", "Zr", "Zr"], "nearest_dopant_A": 2.1}]}, "non-polar orthorhombic (Pbcn)": {"search": "PET-MAD relaxed 123 starts, of which 108 kept this phase, and r²SCAN+rVV10 refined 17.", "not_found": "In r²SCAN+rVV10 it relaxed to a structure nearer to the tetragonal phase. It ended 0.22 Å rms from the pure tetragonal phase, with 0 atoms over 0.7 Å from its sites, and 18% of the way to the polar phase. That end lies at +34.9 meV per formula unit from the polar phase."}}, "r²SCAN+rVV10_structure_of_the_polar_phase": {"cell_A": [[10.485, 0.0, 0.0], [0.0, 10.061, 0.0], [0.0, 0.0, 10.096]], "fractional_positions": {"Cr": "0.0130 0.9939 0.0189; 0.2171 0.5012 0.2713", "Hf": "0.0173 0.0052 0.4992; 0.9727 0.2481 0.7430; 0.0132 0.5078 0.4990; 0.9868 0.7383 0.2472; 0.2664 0.2398 0.5056; 0.2660 0.7357 0.4878; 0.4867 0.2477 0.2558; 0.4815 0.2453 0.7514; 0.5211 0.5146 0.9992; 0.5153 0.5076 0.4956; 0.4858 0.7387 0.2465; 0.7347 0.0103 0.7497; 0.7693 0.2368 0.9967; 0.7651 0.2371 0.4937; 0.7690 0.7459 0.9999", "Zr": "0.9847 0.2371 0.2436; 0.0198 0.5101 0.0007; 0.9846 0.7456 0.7515; 0.2347 0.0111 0.2455; 0.2420 0.9952 0.7535; 0.2731 0.2647 0.0206; 0.2338 0.5116 0.7425; 0.2643 0.7424 0.0004; 0.5118 0.0123 0.0000; 0.5147 0.0074 0.4986; 0.4840 0.7406 0.7433; 0.7348 0.0072 0.2442; 0.7374 0.5068 0.2480; 0.7340 0.5113 0.7496; 0.7659 0.7426 0.4976", "O": "0.1284 0.1412 0.1049; 0.1171 0.1459 0.3784; 0.1343 0.1485 0.6502; 0.0742 0.4060 0.1795; 0.1842 0.4091 0.4370; 0.0633 0.4133 0.6771; 0.1797 0.4025 0.9174; 0.1367 0.6439 0.1248; 0.1157 0.6382 0.3716; 0.1329 0.6480 0.6200; 0.1185 0.6449 0.8737; 0.0660 0.9105 0.1808; 0.1830 0.9080 0.4252; 0.0683 0.9107 0.6761; 0.1704 0.9229 0.9295; 0.3871 0.1157 0.1310; 0.3651 0.1058 0.3779; 0.3856 0.1053 0.6289; 0.3489 0.1232 0.8793; 0.3197 0.3534 0.1930; 0.4345 0.3351 0.4379; 0.3184 0.3429 0.6784; 0.4378 0.3473 0.9320; 0.3973 0.6251 0.1083; 0.3628 0.6000 0.3618; 0.3827 0.6059 0.6153; 0.3664 0.6088 0.8678; 0.3192 0.8479 0.1755; 0.4337 0.8365 0.4261; 0.3171 0.8379 0.6669; 0.4197 0.8575 0.9107; 0.6346 0.1486 0.1240; 0.6174 0.1439 0.3738; 0.6344 0.1469 0.6249; 0.6144 0.1451 0.8738; 0.5674 0.4132 0.1797; 0.6817 0.4072 0.4279; 0.5654 0.4127 0.6807; 0.6891 0.4099 0.9297; 0.6413 0.6441 0.1248; 0.6159 0.6430 0.3730; 0.6327 0.6441 0.6221; 0.6174 0.6498 0.8742; 0.5662 0.9089 0.1736; 0.6836 0.9105 0.4281; 0.5686 0.9104 0.6778; 0.6822 0.9132 0.9303; 0.8825 0.0975 0.1185; 0.8678 0.1036 0.3704; 0.8824 0.1058 0.6185; 0.8751 0.1067 0.8680; 0.8200 0.3365 0.1745; 0.9313 0.3402 0.4260; 0.8161 0.3405 0.6741; 0.9391 0.3360 0.9267; 0.8875 0.6036 0.1256; 0.8675 0.6061 0.3749; 0.8834 0.6065 0.6254; 0.8673 0.6077 0.8764; 0.8167 0.8350 0.1837; 0.9364 0.8395 0.4295; 0.8167 0.8420 0.6810; 0.9338 0.8414 0.9376"}}, "notes_on_the_results": {"doubts": ["The cell that is listed as tetragonal is so only on average. It has distorted with the cell's own period, and only 65% of the Hf and Zr that could have eight bonds keep them. An undistorted tetragonal phase would lie higher."]}, "run_times": ["one phase's search with PET-MAD, and its r²SCAN+rVV10 relaxations in our DFT code, 20 runs (95 atoms): 538 to 9,036 s each on 8 vCPUs (AMD EPYC).", "tighter r²SCAN+rVV10 relaxations of the phases in our DFT code, 14 runs (95 atoms): 102 to 577 s each on 8 vCPUs (AMD EPYC, Intel Xeon).", "r²SCAN+rVV10 single points in our DFT code, with a search for lower electronic states and Bader charges (95 atoms): 1,276 s on 16 vCPUs (AMD EPYC).", "the phases, bands and saddle relaxed again in r²SCAN, in our DFT code, with steps from PET-MAD (95 atoms): 22,491 s on 8 vCPUs (Intel Xeon).", "tighter r²SCAN relaxations of the phases in our DFT code (95 atoms): 516 s on 8 vCPUs (AMD EPYC).", "r²SCAN single points in our DFT code, with a search for lower electronic states (95 atoms): 2,727 s on 8 vCPUs (Intel Xeon).", "the phases, bands and saddle relaxed again in PBEsol, in our DFT code, with steps from PET-MAD (95 atoms): 14,105 s on 8 vCPUs (AMD EPYC).", "tighter PBEsol relaxations of the phases in our DFT code (95 atoms): 459 s on 8 vCPUs (AMD EPYC).", "PBEsol single points in our DFT code, with a search for lower electronic states (95 atoms): 397 s on 16 vCPUs (AMD EPYC).", "the phases, bands and saddle relaxed again in LDA, in our DFT code, with steps from PET-MAD (95 atoms): 12,337 s on 8 vCPUs (AMD EPYC).", "tighter LDA relaxations of the phases in our DFT code (95 atoms): 662 s on 8 vCPUs (Intel Xeon).", "LDA single points in our DFT code, with a search for lower electronic states (95 atoms): 517 s on 16 vCPUs (AMD EPYC).", "HSE06 single points in our DFT code, with a search for lower electronic states (95 atoms): 167 s on one H200.", "r²SCAN+rVV10 single points in our DFT code, with a search for lower electronic states, 2 runs (95 atoms): 434 to 442 s each on 16 vCPUs (AMD EPYC).", "r²SCAN+rVV10 single points in our DFT code, with a search for lower electronic states (95 atoms): 670 s on 8 vCPUs (Intel Xeon).", "HSE06 single points in our DFT code, with a search for lower electronic states (95 atoms): 211 s on one H100."]}